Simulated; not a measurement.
{"formula": "LaSi2", "space_group": "I4_1/amd", "property": "the band gap in LAK, TASK, mTASK or HLE17, semilocal stand-ins for a hybrid", "method": {"name": "a meta-GGA made for gaps, starting from the crystal as relaxed in r²SCAN", "program": "VASP 6.6.1", "settings": {"functional": "mTASK"}, "run_in": "mTASK", "in_general": "Each meta-GGA is self-consistent on the ground state's structure and magnetic order, without spin–orbit coupling. In our tests against measured gaps, mean errors for s–p semiconductors and wide-gap insulators were: TASK +0.1 and −0.5 eV, mTASK +0.4 and +0.5, LAK −0.2 and −2.4, HLE17 −0.3 and −1.7, and r²SCAN −0.6 and −2.5. All were low for oxides with empty d shells, and TASK averaged −0.7 in oxides and fluorides. VASP gives the levels, and our own scripts find the band edges. Any check in GPAW calls Libxc through a wrapper of our own for LAK and HLE17, and makes some of its PAW files afresh."}, "values": {"band_gap_in_mTASK_in_eV": 0, "excess_of_the_least_direct_gap_over_the_band_gap_in_mTASK_in_eV": null}, "structure": {"origin_choice": 2, "cell": {"a": 4.381, "c": 13.667}, "sites": [["La", "4a", 0, 0.75, 0.125], ["Si", "8e", 0, 0.25, 0.2897]], "relaxed_in": "r²SCAN", "starting_structure": "a calculated one from the Materials Project"}, "notes_on_the_results": {"notes": ["Band gap in mTASK, by VASP, on the structure that r²SCAN gave: none, so it is a metal.", "Band gap in r²SCAN itself, by our DFT code in the ground state: none, so it is a metal."]}, "run_times": {"this_calculation": ["VASP, mTASK ground state and band-edge search (6 atoms, 200 k-points): 4.9 min on 16 vCPUs (AMD EPYC)."]}}